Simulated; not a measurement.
{"film": "amorphous In–Ga–Zn oxide (In:Ga:Zn = 1:4:1)", "defect": "one added H", "method": "Plane-wave PAW DFT in VASP 6.6.1, with the potentials In_d, Ga_d_GW, Zn, O and H, at 450 eV, in a periodic amorphous cell of about 72 metal atoms, made self-consistent at the one k-point (¼, ¼, ¼). Each run begins with a rough one in PBEsol, which in a charged cell gives a BRMIX warning, as it starts from neutral atoms. Every run is a single point at a structure that r²SCAN relaxed in our DFT code, in a cell that a learned potential had quenched. A defect's structure is a minimum from a search about one site. It needn't be the lowest there, nor its charge the stable one. The cell has one defect for about 100 O, and a uniform background cancels any charge. Its O are matched to the perfect film's by the least movement, which also names any vacant site, and a distance from the defect is from the nearest of that site and its H. r²SCAN and LAK are meta-GGAs, and HSE06 is a screened hybrid. A quadrupole coupling, as NMR sees it, is C_Q = eQV_zz/h, where V_zz is the largest principal value in size of the electric field gradient at the nucleus, with the atoms at rest and no spin. η is that tensor's asymmetry, from 0 to 1, and near 1 the sign of C_Q means little. Q is 2.85783 for ²H, −25.58 for ¹⁷O, 772 for ¹¹⁵In, 107 for ⁷¹Ga and 122 for ⁶⁷Zn, in mb (Pyykkö, Mol. Phys. 116, 1328, 2018), the last good to 8%. The cores are frozen, so their polarisation is left out. The atoms described are any H, any hydroxyl's O, the nearest metal to any H on metal and, where electrons are trapped, the nearby metal or pair of metals whose spheres gain most s electrons in r²SCAN. Beside an H, those must also match the metals that hold the electrons in our DFT code. If that leaves no O or no metal, the most changed one is added, which is that within 4 Å whose 1s level the defect moves most, up or down. In, Ga and Zn count as bonded to O within 2.65, 2.35 and 2.5 Å, and to H within 2.45, 2.2 and 2.25, and H to O within 1.3.", "film's_making": "The film is modelled by 8 cubic, periodic and stoichiometric cells of 174 atoms, with no surface and no hydrogen of their own. A learned potential cooled each from a melt, at 10 K/ps from 1,900 to 700 K, at no pressure. r²SCAN relaxed the cells to zero pressure, though a cube keeps a shear stress of about 1 GPa, and aged them: it put a vacancy (neutral, and +2) or a proton at each O, or a hydride beside each metal atom, relaxed, undid that and relaxed again, and kept any form that was over 0.04 eV lower with no O–O or metal–metal bond. A wider search can still find lower ones. A sputtered or ALD film isn't made so, and its structure may differ.", "known_errors": "Against PySCF's r²SCAN with all electrons in 11 small molecules, the gradients at In, Ga and Zn were on average 10 to 12% too small with the usual potentials, and 2 to 4% with semicore ones, which free the next s and p shells. With either they were about 4% too small at O, and 3% too large at H. In four cells of amorphous InGaZnO₄, semicore potentials raised In's by 10%, Ga's by 9% and Zn's by 4%. No value here is corrected for that. In five defects' cells with the usual potentials, a cutoff of 600 eV or four k-points moved an element's in r²SCAN by under 1% on average. No larger cell was tried, and no second code has repeated a film.", "lab_check": "Against seven measured couplings of Zn, Ga and O in crystalline oxides and hydroxides, r²SCAN's median miss was 20%, which misses our bar of 15%, LAK's 20% and HSE06's 18%. r²SCAN's were 20 to 26% too small at three Ga, 43% at the one Zn, and up to 17% too large at three O. With semicore potentials, which we tried afterwards, its median miss was 18%. We found none at In or H, or in a film.", "series": "Quadrupole couplings: added H atoms in amorphous In–Ga–Zn oxide (In:Ga:Zn = 1:4:1)", "cell": {"name": "cell 3, site 129", "atoms_with_no_defect": "In12 Ga48 Zn12 O102", "side_Å": 12.95, "film's_density_g/cm³": 5.53}, "charge": "+1", "hydrogen_is": "a hydroxyl", "atoms_within_4_Å_of_the_defect_or_described_below,_by_their_numbers_in_this_cell,_xyz_in_Å": "H 174: 0.00 0.00 0.00; O 163: 0.38 -0.87 -0.26; O 127: -0.54 1.76 0.25; O 156: 0.00 0.02 2.32; Ga 41: 2.13 -0.31 -0.99; Ga 14: -0.98 -2.15 0.35; O 99: -2.45 -0.91 0.17; Ga 48: -1.51 1.29 1.86; O 146: 2.50 1.25 -0.13; O 166: -1.33 -0.96 -2.51; In 6: 1.24 2.72 0.73; Ga 50: -1.36 2.52 -1.26; Ga 45: -2.81 -0.39 -1.57; Zn 63: 0.08 0.21 -3.24; O 76: -0.10 2.09 -2.64; O 83: 2.96 -1.76 -0.18; O 159: 2.01 -0.06 -2.81; In 2: 2.01 -2.50 1.59; O 113: -2.76 1.44 -1.77; O 116: -1.56 -2.47 2.12; Ga 31: 1.52 0.49 3.28; O 117: 0.39 -3.54 0.78; Ga 59: -1.05 -1.17 3.31; O 149: -2.52 0.03 2.84; O 135: -1.61 -3.35 -1.01; O 75: 2.69 -0.82 2.64; O 136: -2.95 2.33 1.05; O 151: 2.28 1.95 2.51", "about_this_form": ["A wider search in r²SCAN has since found a lower form at this site and charge."], "nuclei": [{"nucleus": "²H of atom 174", "is": "a hydroxyl's H", "neighbours_(and_how_many_O_each_metal_has)": "nearest O at 0.983 and 1.86 Å; its O has Ga at 1.97 Å (4 O), Ga at 1.97 Å (5 O)", "C_Q_MHz": {"r²SCAN": 0.238, "LAK": 0.236, "HSE06": 0.239}, "η": {"r²SCAN": 0.14, "LAK": 0.15, "HSE06": 0.14}}, {"nucleus": "¹⁷O of atom 163", "is": "a hydroxyl's O", "neighbours_(and_how_many_O_each_metal_has)": "Ga at 1.97 Å (4 O), Ga at 1.97 Å (5 O); H at 0.983 Å", "from_the_defect_Å": 0.98, "in_the_perfect_film": "Ga at 1.85 Å (5 O), Ga at 1.87 Å (4 O), In at 2.27 Å (6 O)", "moved_from_there_Å": 0.5, "in_the_perfect_film_in_r²SCAN": {"C_Q_MHz": -6.2, "η": 0.91}, "C_Q_MHz": {"r²SCAN": 7.61, "LAK": 7.48, "HSE06": 7.74}, "η": {"r²SCAN": 0.29, "LAK": 0.38, "HSE06": 0.27}}, {"nucleus": "⁷¹Ga of atom 41", "is": "the most changed metal within 4 Å", "neighbours": "O at 1.83, 1.83, 1.86 and 1.97 Å; nearest metal Zn at 3.08 Å", "from_the_defect_Å": 2.37, "in_the_perfect_film": "O at 1.84, 1.86, 1.87 and 1.90 Å; nearest metal Zn at 3.07 Å", "moved_from_there_Å": 0.12, "in_the_perfect_film_in_r²SCAN": {"C_Q_MHz": 16.0, "η": 0.52}, "C_Q_MHz": {"r²SCAN": 25.9, "LAK": 26.1, "HSE06": 26.9}, "η": {"r²SCAN": 0.3, "LAK": 0.29, "HSE06": 0.3}}], "other_atoms_within_4_Å": {"columns": "the atom (and its neighbours), its distance from the defect in Å, C_Q in MHz in the perfect film in r²SCAN, the same here in r²SCAN, LAK and HSE06, and η here in r²SCAN", "rows": ["O 127 (InGa2) 1.86 5.64 4.30 4.02 4.49 0.50", "O 156 (Ga3) 2.32 4.95 4.43 4.21 4.55 0.11", "Ga 14 (5 O) 2.40 -13.0 13.1 13.1 13.4 0.14", "O 99 (Ga3) 2.62 4.54 4.49 4.18 4.71 0.26", "Ga 48 (5 O) 2.72 -10.8 -9.3 -9.5 -9.6 0.10", "O 146 (In2Ga) 2.80 4.95 5.11 4.73 5.35 0.78", "O 166 (Ga2Zn) 3.00 5.45 5.68 5.32 5.85 0.41", "In 6 (5 O) 3.07 128 152 149 159 0.52", "Ga 50 (4 O) 3.13 13.2 -12.1 -12.2 -12.7 0.90", "Ga 45 (4 O) 3.24 -9.8 -10.8 -10.9 -11.4 0.55", "Zn 63 (4 O) 3.25 18.7 20.7 21.1 20.9 0.58", "O 76 (Ga2Zn2) 3.37 4.77 4.94 4.68 5.10 0.07", "O 83 (InGa2) 3.45 4.34 5.47 5.01 5.73 0.31", "O 159 (InGaZn) 3.45 5.06 4.97 4.66 5.16 0.87", "In 2 (5 O, was 6 O) 3.58 177 186 183 193 0.87", "O 113 (Ga3) 3.58 6.07 6.06 5.73 6.23 0.12", "O 116 (Ga3) 3.61 -3.34 3.33 -3.15 3.42 0.96", "Ga 31 (4 O) 3.65 16.2 17.2 17.2 17.7 0.88", "O 117 (In2Ga2) 3.65 -2.83 -2.65 -2.36 -2.88 0.89", "Ga 59 (5 O) 3.66 16.5 19.1 19.5 19.8 0.60", "O 149 (Ga3) 3.79 3.63 3.70 3.45 3.78 0.14", "O 135 (InGa2Zn) 3.85 2.19 1.94 1.84 2.01 0.59", "O 75 (InGa2) 3.86 4.96 4.94 4.65 5.12 0.48", "O 136 (Ga2Zn) 3.91 -4.88 -4.85 -4.63 -5.01 0.68", "O 151 (In2Ga2) 3.91 -2.17 -2.18 -2.03 -2.28 0.31"]}, "run_times": ["r²SCAN ground state, with core levels and field gradients, in VASP, 2 runs (174 to 175 atoms): 761 to 772 s each on 16 vCPUs (AMD EPYC).", "LAK ground state, with core levels and field gradients, in VASP (175 atoms): 875 s on 16 vCPUs (AMD EPYC).", "HSE06 ground state, with core levels and field gradients, in VASP (175 atoms): 3,648 s on 16 vCPUs (AMD EPYC)."]}